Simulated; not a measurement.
{"title": "Diffusion of Ni through β-W, by vacancies", "series": ["Guests in β-W, on the host's site", "Ni in elemental metals, on the host's site"], "method": "Plane-wave PAW DFT in our DFT code, in a neutral periodic cell of the ideal crystal, of fixed size, at 0 K, with no zero-point energy or spin–orbit coupling. The learned potential PET-OMat-S 1.0 proposed starting structures, and gives none of the values. r²SCAN relaxed them with quicker settings: a 2×2×2 k-mesh, a smearing of 0.2 eV, coarser grids, larger cores for a host's late metals, and plane waves that fade out around 390 eV. r²SCAN's energies are single points at those structures, on a 5×5×5 mesh (interpolated from a coarser one) with that cutoff at 510 eV and a search for lower electronic and magnetic states, and are extrapolated from a smearing of 0.1 eV to none. PBEsol, RPBE and optB86b-vdW gave single points on the coarse mesh, with spin only where r²SCAN has moments and with those structures stretched to each one's own lattice, and take r²SCAN's correction for the mesh.", "search": "The potential found 16 forms and tried 57 paths between them. r²SCAN then made 23 relaxations, screened the saddles that could matter by single points, and made 6 climbing-image elastic bands, from bent starts. No saddle's vibrations were calculated. The search allows one vacancy, within 5.1 Å of the guest, and at most one host atom on a wrong site, so it leaves out clusters of vacancies. This is diffusion through the perfect lattice, while in a real film grain boundaries are often much faster.", "definitions": "The migration barrier is the highest saddle of the lowest path found on which the guest can travel without end, over the defect's lowest form. The pair has to travel as a whole, so the vacancy must also get round the guest, or leave it and come back. A binding energy is positive where the two attract. The activation energies are the highest saddle over the lone guest on its site, with and without the cost of making the vacancy, and hold at low temperature while few guests are paired. But where a vacancy costs less than the binding energy, most guests on these sites are paired in equilibrium, so the one with equilibrium vacancies counts from the pair, and equals the migration barrier. Clusters aren't allowed for. A guest that prefers another sort of site has to pay that difference too. A removed host atom joins the host. A relaxation volume is by how much the defect would swell a free crystal, and directions are on the conventional cell's three axes.", "known_errors": "Against measurements, the main method's activation energies were 7% off on average (0.23 eV, and at worst 32% too low, for Pt in Pt) for self-diffusion in 9 metals, and 6% off on average (0.22 eV, and at worst 17% too high, for Al in Zr) for 14 solutes in Ni, W, Ti and Zr. Differences between guests in one host were off by 0.28 eV, which is 74% of their mean size, and 10 of the 11 over 0.3 eV had the right sign. That misses our mark for the differences. The barrier wasn't checked apart from the other terms. In tests, a final mesh 1.6 times as dense moved 9 barriers by 0.01 eV on average (0.4% of their size, and 0.03 eV at most), and 21 vacancies' formation energies by 0.03 eV on average (1.4% of their size, and 0.13 eV at most). Cells of twice the size moved 14 barriers by 0.09 eV on average (3.0% of their size, and 0.39 eV at most), and 12 vacancies' formation energies by 0.07 eV on average (2.3% of their size, and 0.29 eV at most). VASP in our DFT code's place moved 7 barriers by 0.01 eV on average (0.3% of their size, and 0.02 eV at most), and 4 vacancies' formation energies by 0.01 eV on average (0.3% of their size, and 0.02 eV at most). The search can miss a lower path or form. Of 53 routes that a test searched again, twice as hard and with other potentials, 4 ended with a saddle or a resting form over 0.1 eV lower, and 2 with one that much higher, by up to 23% of the barrier. Binding energies are less sure in proportion. The denser mesh moved 7 of them by 0.03 eV on average (9% of their size, and 0.06 eV at most), and the larger cells moved 10 by 0.04 eV (10%, and 0.14 eV at most).", "host": {"name": "β-W", "structure": "A15 (the β phase)", "space_group": "Pm-3n (223)", "r²SCAN lattice constants, Å": [5.054, 5.054, 5.054], "r²SCAN bulk modulus, GPa": 314, "supercell": "128 sites, at least 14.29 Å from their images"}, "values": {"migration barrier, eV": {"r²SCAN": 3.07, "PBEsol": 2.87, "RPBE": 2.83, "optB86b-vdW": 2.79}, "vacancy's formation energy, eV": {"r²SCAN": 3.76, "PBEsol": 3.75, "RPBE": 3.47, "optB86b-vdW": 3.61}, "activation energy with equilibrium vacancies, eV": {"r²SCAN": 6.68, "PBEsol": 6.51, "RPBE": 6.15, "optB86b-vdW": 6.28}, "binding energy of the lowest pair, eV": {"r²SCAN": 0.16, "PBEsol": 0.11, "RPBE": 0.15, "optB86b-vdW": 0.11}, "activation energy at a fixed concentration of vacancies, eV": {"r²SCAN": 2.91, "PBEsol": 2.76, "RPBE": 2.68, "optB86b-vdW": 2.67}, "the path's highest hop that moves the guest": {"in which": "the guest moves 3.14 Å", "its top over the lowest pair, eV": {"r²SCAN": 2.9, "PBEsol": 2.84, "RPBE": 2.65, "optB86b-vdW": 2.7}}, "directions": "That barrier is for travel within the (0 0 1) plane or any equivalent. A vacancy that goes further than 5.1 Å from the guest wasn't tried, and might open more directions at that barrier.", "migration barrier in all three dimensions (an upper bound), eV": {"r²SCAN": 3.09, "PBEsol": 2.91, "RPBE": 2.85, "optB86b-vdW": 2.81}, "agreement": "r²SCAN, PBEsol, RPBE and optB86b-vdW put the migration barrier from 2.79 to 3.07 eV, a spread of 9% of r²SCAN's value."}, "rates": {"about": "Each is log₁₀ of a rate in s⁻¹, as ν exp(−E/kT) with that functional's energy. ν is 2.9 THz, the frequency in a sine-shaped well of the limiting hop's r²SCAN height, length and mass. That leaves out the entropy and the number of equivalent hops, which can add two or more decades, and an error of 0.1 eV is 0.75 decades at 400 °C.", "one pair's passages over the highest saddle": {"100 °C": {"r²SCAN": -29.0, "PBEsol": -26.3, "RPBE": -25.8, "optB86b-vdW": -25.2}, "400 °C": {"r²SCAN": -10.5, "PBEsol": -9.0, "RPBE": -8.8, "optB86b-vdW": -8.4}, "800 °C": {"r²SCAN": -2.0, "PBEsol": -1.0, "RPBE": -0.8, "optB86b-vdW": -0.6}}, "one guest atom's, with equilibrium vacancies": {"100 °C": {"r²SCAN": -77.7, "PBEsol": -75.5, "RPBE": -70.7, "optB86b-vdW": -72.4}, "400 °C": {"r²SCAN": -37.5, "PBEsol": -36.3, "RPBE": -33.6, "optB86b-vdW": -34.6}, "800 °C": {"r²SCAN": -18.9, "PBEsol": -18.1, "RPBE": -16.4, "optB86b-vdW": -17.0}}}, "the lowest form, in r²SCAN": {"form": "The guest is on a site of W, 0.07 Å from its centre. Empty site: W (2.9 Å from the guest).", "guest's nearest atoms' distances, Å": {"W": [2.74, 2.75, 2.75, 2.76, 2.76, 2.76, 2.77, 2.78, 2.78, 2.82, 2.82]}, "guest's Bader charge, e": -0.6, "guest's Bader volume, Å³": 13.8, "guest's moment, μB": 0.0, "relaxation volume, Å³": -12.0, "atoms around the guest (x y z from it, Å)": "W -1.25 0.00 -2.44; W 1.27 0.00 -2.44; W -1.07 0.00 2.54; W 0.01 -2.48 -1.20; W 0.01 2.48 -1.20; W -2.46 1.26 0.06; W -2.46 -1.26 0.06; W 2.48 1.26 0.09; W 2.48 -1.26 0.09; W 0.01 2.49 1.32; W 0.01 -2.49 1.32"}, "the highest saddle, in r²SCAN": {"on a hop in which": "an atom of W moves 2.69 Å", "that atom's nearest atoms' distances, Å": {"W": [2.49, 2.55, 2.76, 2.91, 2.92, 3.04], "Ni": [2.75]}, "guest's nearest atoms' distances, Å": {"W": [2.49, 2.5, 2.56, 2.64, 2.75, 2.77, 2.82, 2.87, 2.9, 2.99, 3.18]}, "guest's Bader charge, e": -0.5, "guest's Bader volume, Å³": 12.6, "guest's moment, μB": 0.0, "relaxation volume, Å³": -11.2, "atoms around the guest (x y z from it, Å)": "W -2.45 -0.23 -0.42; W 2.46 -0.18 -0.35; W -1.30 -0.19 2.20; W 1.24 2.31 -0.31; W 0.07 -1.00 -2.57; W 1.26 1.08 2.22; W -1.29 2.33 0.94; W 1.17 -2.59 -0.37; W 1.24 -1.45 2.19; W -1.26 2.20 -1.59; W -1.30 -2.73 0.98; W 1.35 1.11 -2.90"}, "path": {"about": "Energies here are r²SCAN's with the quicker settings, over form A, which is the lowest with the final ones. These hops can be repeated without end, and each round advances the guest by 3.57 Å along [1 -1 0] on average.", "forms": {"A": {"energy, eV": 0.0, "form": "The guest is on a site of W, 0.07 Å from its centre. Empty site: W (2.9 Å from the guest)."}, "B": {"energy, eV": 1.27, "form": "The guest is on a site of W, 0.05 Å from its centre. Empty site: W (2.9 Å from the guest)."}, "C": {"energy, eV": 0.8, "form": "The guest is on a site of W, 0.04 Å from its centre. Empty site: W (3.1 Å from the guest)."}}, "hops": [{"from": "A", "to": "A", "in which": "an atom of W moves 2.01 Å", "top, eV": null, "note": "Its top wasn't converged in DFT, but was judged to lie below the highest."}, {"from": "A", "to": "B", "in which": "the guest moves 2.93 Å", "top, eV": 2.42}, {"from": "B", "to": "C", "in which": "an atom of W moves 2.69 Å", "top, eV": 3.12}, {"from": "C", "to": "C", "in which": "the guest moves 3.14 Å", "top, eV": 2.97}, {"from": "C", "to": "B", "in which": "an atom of W moves 2.69 Å", "top, eV": 3.12}, {"from": "B", "to": "A", "in which": "the guest moves 2.93 Å", "top, eV": 2.42}]}, "run_times": ["r²SCAN relaxation of the perfect supercell, in our DFT code (128 atoms): 149 s on 16 vCPUs (AMD EPYC).", "r²SCAN single points at the full cutoff, on the fine mesh with a search for lower electronic states, and on the coarse mesh, in our DFT code, 7 runs (127 to 128 atoms): 748 to 3,072 s each on 32 vCPUs (AMD EPYC, Intel Xeon).", "single points in PBEsol, RPBE, optB86b-vdW, in our DFT code, 4 runs (127 to 128 atoms): 363 to 6,721 s each on 8 vCPUs (AMD EPYC, Intel Xeon).", "relaxations of a reference crystal or molecule in each functional, in our DFT code, 6 runs (1 to 8 atoms): 7 to 35 s each on 8 vCPUs (AMD EPYC).", "a search for forms and paths with the learned potential PET-OMat-S 1.0, which only proposes structures (127 atoms): 546 s on 8 vCPUs (AMD EPYC).", "a stretch of the search for the lowest path, which is many r²SCAN relaxations and elastic bands, in our DFT code, 4 runs (127 atoms): 1,205 to 3,776 s each on 16 vCPUs (AMD EPYC, Intel Xeon).", "r²SCAN single points at the full cutoff, on the fine mesh with a search for lower electronic states, and on the coarse mesh, in our DFT code, 2 runs (127 atoms): 2,086 to 2,201 s each on 16 vCPUs (AMD EPYC).", "a search for single sites' forms with the learned potential PET-OMat-S 1.0, which only proposes structures, 2 runs (127 to 128 atoms): 126 to 519 s each on 4 vCPUs (AMD EPYC).", "r²SCAN relaxations of one site, in our DFT code, 2 runs (127 to 128 atoms): 580 to 1,236 s each on 8 vCPUs (Intel Xeon)."]}